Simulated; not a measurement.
{"step": "CH3C(CH3)NCHCH2* → CH3C(CH3)NCHCH* + H*", "face": "Ni₂Al₃(10-11)", "about": "Part of a network of reactions for the thermal atomic layer deposition of Ni2Al3 on itself. The slab was cut from the crystal at rev-vdW-DF2's lattice (a = 4.023, c = 4.895 Å), and is 8.5 Å thick, with its lowest 56% of atoms held and Al outermost. In rev-vdW-DF2 it had the lowest surface energy of 27 endings of 9 low-index faces that aren't polar, each in its smallest cell, at chemical potentials midway between those of the film's equilibria with its two neighbouring solids. In rev-vdW-DF2's tests of this slab with Cl, CO and an adatom, a finer k-mesh than the energies' moved an energy of adsorption by up to 0.01 eV (0.9%), a wider cell (where the site was the same) by 0.01 eV (0.9%), and more held layers by 0.04 eV (2.9%), where the percentages are of those energies' mean size.", "method": "Plane-wave PAW DFT in our DFT code. rev-vdW-DF2 made the structures and vibrations, from starts that learned potentials proposed, and r²SCAN+rVV10, optB88-vdW and RPBE are single points on those structures. optB88-vdW is close kin to rev-vdW-DF2, so their agreement shows little, and RPBE has no dispersion, so it binds large fragments too weakly. A star marks what is adsorbed. Each fragment is alone in its cell on a clean face, where a film that grows is crowded and rough. Energies are electronic, with no zero-point energy unless they say so. The slab is Al60Ni30, with its lowest 50 atoms held, in a cell of 1.21 nm² by 25 Å, with a dipole correction. Its k-mesh is 2×2 shifted for structures and 3×3 for energies, which are extrapolated from a Gaussian smearing of 0.2 eV. Each energy had a search for lower electronic states. rev-vdW-DF2's also tested for a magnet, and the other methods have spin only where it found one. Wavenumbers are with the slab held still, so by the reduced mass the stretch of a bond to one of its atoms is too low, by up to about half where that atom is much the lighter. Reactants and products are each at their lowest found, and apart, from runs that aren't among those timed here. Free molecules and solids were relaxed in rev-vdW-DF2 too, in cells and meshes of their own, and each method has one cutoff for them and the slab. Atoms count as bonded within 1.22 times the sum of their covalent radii plus 0.1 Å, and hollows of different stacking aren't told apart.", "search": "The learned potential PET-MAD began 18 scans and 40 guesses with the bonds half made, and refined the lowest, which it also tried at 24 other places. Another learned potential climbed from 32 copies of the lowest tops. DFT tried 4 of the lowest paths, and a lower one may exist. Moves between sites and conformers are taken to be faster than the step. One calculator jumped between all these structures, which is the likely cause of any warning on its trajectory's energy.", "known_errors": ["Against 15 barriers of small molecules on Ru, Rh, Ir and NiAl, derived from measurements (three are those of functionals that match molecular beams, one of them RPBE), the mean absolute error was 0.41 eV (46% of the mean size) in rev-vdW-DF2, 0.50 (55%) in r²SCAN+rVV10, 0.35 (39%) in optB88-vdW and 0.16 (18%) in RPBE. On average rev-vdW-DF2 put the 7 from the gas 0.56 eV (77%) too low, the 5 splittings on the surface 0.29 eV (31%) too low and the 3 recombinations 0.28 eV (22%) too high. In rev-vdW-DF2, 29 differences between them of over 0.2 eV (0.87 on average) were 58% off, and 86% had the right sign. So rev-vdW-DF2 missed our pass mark (0.2 eV and 25%, with differences under 50% off and 85% right in sign). RPBE met it. Trends between faces are barely tested. No measured case had a halogen, a precursor or a large ligand, or was on Mo or a silicide.", "A random 162 steps were searched again on PET-MAD alone, about three times as hard and from another seed. In rev-vdW-DF2 its top was over 0.1 eV lower (about 14% of a typical barrier) in 24, and that much higher in 11. Only 10 of the lower ones were converged saddles that lead to the products, and those were at most 0.5 eV lower.", "As a test of the program alone, VASP made r²SCAN+rVV10 single points on the same structures for 1099 steps of smaller fragments without spin. Its barriers differed from our DFT code's by a mean 0.004 eV (0.6% of their mean size), and by at most 0.03."], "outcome": "The top is a saddle that was converged on DFT's forces, with a negative curvature along its mode. DFT relaxations from its two sides gave the structures before and after it. Those could stop at 0.05 eV/Å, so either may be a shelf and no true minimum.", "top_above_the_reactants_eV": {"rev-vdW-DF2": 1.3, "r²SCAN+rVV10": 1.46, "optB88-vdW": 1.25, "RPBE": 1.36, "range": "0.21 eV, 16% of their mean size (0.21 eV without RPBE)"}, "top_above_the_free_molecule_eV": {"rev-vdW-DF2": -1.59, "r²SCAN+rVV10": -1.6, "optB88-vdW": -1.71, "RPBE": -0.29, "range": "1.42 eV, 109% of their mean size (0.12 eV without RPBE)", "signs": "agree"}, "reaction_energy_eV": {"rev-vdW-DF2": 0.31, "r²SCAN+rVV10": 0.34, "optB88-vdW": 0.25, "RPBE": 0.35, "range": "0.10 eV, 32% of their mean size (0.09 eV without RPBE)", "signs": "agree"}, "rates": {"about": "By transition-state theory, at kT/h over the highest in free energy of the top and the two sides, with no tunnelling, diffusion or count of equivalent paths. Where two fragments meet, a constant is per site, and is to be multiplied by both coverages. The adsorbate's atoms vibrate harmonically on a rigid slab, with imaginary modes and those under 50 cm⁻¹ raised to that, which understates the entropy of what is loosely bound.", "°C": [200, 300, 400], "forward": {"rev-vdW-DF2_zero_point_change_to_the_top_eV": -0.21, "rev-vdW-DF2_prefactor_over_the_top_at_300_°C_per_s": "1.0e+13", "log10_rate_constant_per_s": {"rev-vdW-DF2": [1.3, 3.4, 4.9], "r²SCAN+rVV10": [-0.4, 2.0, 3.7], "optB88-vdW": [1.8, 3.8, 5.2], "RPBE": [0.7, 2.9, 4.5], "range": [2.2, 1.8, 1.5], "range_without_RPBE": [2.2, 1.8, 1.5]}}, "backward": {"rev-vdW-DF2_zero_point_change_to_the_top_eV": -0.03, "rev-vdW-DF2_prefactor_over_the_top_at_300_°C_per_s": "5.5e+12", "log10_rate_constant_per_s": {"rev-vdW-DF2": [2.5, 4.3, 5.6], "r²SCAN+rVV10": [1.1, 3.2, 4.6], "optB88-vdW": [2.4, 4.2, 5.5], "RPBE": [2.3, 4.2, 5.5], "range": [1.4, 1.1, 1.0], "range_without_RPBE": [1.4, 1.1, 1.0]}}, "from_the_gas": {"about": "Of an ideal gas that is trapped at every collision, and then either leaves or takes this step, on 15 sites a nm².", "collisions_per_site_and_s_at_10_Pa": [8900.0, 8000.0, 7400.0], "log10_chance_per_collision": {"rev-vdW-DF2": [0.0, 0.0, 0.0], "r²SCAN+rVV10": [0.0, 0.0, 0.0], "optB88-vdW": [0.0, 0.0, 0.0], "RPBE": [-2.6, -3.3, -3.8], "range": [2.6, 3.3, 3.8], "range_without_RPBE": [0.0, 0.0, 0.0]}}}, "in_rev-vdW-DF2": {"apart": {"CH3C(CH3)NCHCH2*": "C to 1 Al (×2); N to 1 Al", "CH3C(CH3)NCHCH*": "C to 2 Al; N to 1 Al; C to 1 Al", "H*": "H to 1 Al"}, "along_the_path": {"before": {"eV_against_the_top_on_the_structures_mesh": -1.26, "parting_C1–H3_Å": 1.1, "bonded": "C to 1 Al (×2); N to 1 Al"}, "top": {"eV_against_the_top_on_the_structures_mesh": 0.0, "parting_C1–H3_Å": 1.71, "bonded": "C to 1 Al (×2); H to 1 Al; N to 1 Al"}, "after": {"eV_against_the_top_on_the_structures_mesh": -0.49, "parting_C1–H3_Å": 2.98, "bonded": "C to 1 Al (×2); H to 1 Al; N to 1 Al"}}, "at_the_top": {"bonds_to_the_slab_Å": {"C1–Al(s)": [1.99], "H3–Al(s)": [1.75], "N6–Al(s)": [1.93], "C7–Al(s)": [2.11]}, "own_bonds_Å": {"C1–C4": 1.4, "C4–N6": 1.36, "N6–C7": 1.49, "C7–C8": 1.53, "C7–C12": 1.53}, "bader_charge_e": -2.33, "bader_charges_e": {"C1": -0.65, "C4": 0.41, "N6": -1.36, "C7": -0.22, "C8": 0.01, "C12": 0.01}, "work_function_eV": {"clean": 3.87, "with_it": 3.88}, "largest_move_of_a_slab_atom_Å": 0.45, "wavenumbers_cm-1": "1015i 84 118 140 194 207 241 247 316 330 348 396 456 469 561 593 640 788 828 879 908 927 967 1049 1066 1121 1139 1160 1253 1289 1333 1356 1404 1415 1422 1428 1448 2881 2889 2933 2957 2963 2988 2992 3031", "structure_Å": "C1 0.00 0.00 2.07; H2 0.41 -0.74 2.77; H3 1.59 0.51 1.70; C4 -0.92 0.89 2.64; H5 -1.21 0.76 3.69; N6 -1.59 1.84 1.93; C7 -3.03 2.07 2.25; C8 -3.26 3.47 2.81; H9 -2.86 3.54 3.84; H10 -2.77 4.25 2.22; H11 -4.34 3.70 2.87; C12 -3.63 1.05 3.21; H13 -3.26 1.18 4.25; H14 -4.72 1.19 3.25; H15 -3.43 0.01 2.91; Al(s) -0.38 -0.41 0.16; Al(s) 2.47 0.48 0.18; Al(s) -0.99 2.42 0.20; Al(s) -3.77 1.72 0.30"}}, "notes": ["No barrier was sought between the gas and its adsorbed state."], "run_times": ["a search for a fragment's poses with the learned potential PET-MAD (105 atoms): 836 s on 16 vCPUs (AMD EPYC).", "a search for a step's saddles with the learned potential PET-MAD (105 atoms): 891 s on 16 vCPUs (Intel Xeon).", "rev-vdW-DF2 search for a saddle and its ends in our DFT code, with the learned potential PET-MAD choosing the steps, 2 runs (105 atoms): 362 to 676 s each on 16 vCPUs (AMD EPYC, Intel Xeon).", "rev-vdW-DF2 relaxation of a slab in our DFT code (90 atoms): 31 s on 16 vCPUs (AMD EPYC).", "rev-vdW-DF2 single point on a slab in our DFT code, with a search for lower electronic states, 3 runs (90 to 105 atoms): 43 to 650 s each on 16 vCPUs (Intel Xeon).", "r²SCAN+rVV10 single point on a slab in our DFT code, with a search for lower electronic states, 2 runs (90 to 105 atoms): 135 to 288 s each on 16 vCPUs (AMD EPYC, Intel Xeon).", "optB88-vdW single point on a slab in our DFT code, with a search for lower electronic states, 2 runs (90 to 105 atoms): 32 to 54 s each on 16 vCPUs (AMD EPYC).", "RPBE single point on a slab in our DFT code, with a search for lower electronic states, 2 runs (90 to 105 atoms): 42 to 171 s each on 16 vCPUs (AMD EPYC, Intel Xeon).", "searches for saddles and their ends with a learned potential, and not DFT (105 atoms): 14 s on one shared H100.", "rev-vdW-DF2 force constants of an adsorbate by finite differences in our DFT code, 3 runs (105 atoms): 556 to 571 s each on 16 vCPUs (AMD EPYC, Intel Xeon)."]}